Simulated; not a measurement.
{"material": "amorphous SiO₂/largely crystalline HfO₂ with an oxide layer of Gd, at 3.6×10¹⁴ cations/cm²", "family": "thinner and thicker dipole layers between amorphous silica and largely crystalline hafnia", "design": {"dopant": "Gd", "codopant": null, "share": 50, "cations": 4}, "added_cations_1e14_per_cm2": {"Gd": 3.63}, "method": "Learned potentials made this structure. NEP89 quenched the two films, and PET-MAD relaxed them, and then, with every mass set to 25 u, melted the middle of the stack at 5000 K, held it at 3200 K for 4.5 ps, cooled it to 1400 K in 9 ps and then to 100 K, and relaxed it. r²SCAN in VASP at 420 eV (PAW, Γ point, dipole correction) then relaxed it for up to 12 steps, towards 0.12 eV/Å. Atoms tagged 0 stayed where the potentials put them, and those tagged 2 moved as one body. A threshold shift is the vacuum step of a blank, which is the same stack with a layer of HfO₂, less this stack's. The learned potential is poor for open 4f shells, so it melted Y in place of Gd, and only the DFT relaxation tells the two apart. There Gd is trivalent, with its 4f electrons held in the core, so their levels are left out of the gap. Our DFT code has no PAW file of Eu, Gd or Yb with 4f in the core, so VASP calculated these cells. The undoped ones are our DFT code's. The blank's layer has as many cations as this one. What HSE06 adds to the blank is taken from a blank with eight. No cell was tested for whether bonds still join the silica to the hafnia.", "check_against_measurements": "At this dose the method failed its check. With La, Al and Y, mean shifts from the blank were 0.165 V off, where predicting no shift gives 0.166, though the three came out in the measured order. From the stack with no layer, which wasn't the check's zero, they were 0.05 V off. The measured values were interpolated or scaled from other doses, and the other elements and quantities are unchecked at this one. Measured with Gd alone, in other stacks: about −0.35 V from a cap of unknown dose, though +0.11 V without the gate's silicon overlayer (Caraveo-Frescas et al., Applied Physics Letters, 2012).", "limits": "There is no silicon channel, gate metal or fixed charge, and the layer was put at the interface by hand. The potentials have no explicit long-range electrostatics. PET-MAD's energies favour large dipoles more than r²SCAN's do, so it probably exaggerates differences between layers. The slab's free faces can set its gap. The melt's height is fixed by an assumed volume for each oxide, which the added thickness mostly repeats.", "note": "This is one small glass. Its step scatters from glass to glass by 0.6 to 1.2 V, depending on the layer, so only the mean of many is a prediction. A state's shares are of its weight inside VASP's PAW spheres, and another division would give other shares.", "zero_of_the_shifts": "The blank only adds HfO₂ to HfO₂, which should shift nothing, yet its vacuum step lies 0.21 ± 0.05 V from that of the stack with no layer, for an unknown cause. So the zero of these shifts is unsure by about that much, and those from the blank were mostly more negative than the measured ones.", "threshold_shift_of_all_cells_V": {"mean": -0.266, "standard_error": 0.08, "cells": 127, "mean_from_the_stack_with_no_layer": -0.051}, "r2SCAN": {"vacuum_step_hafnia_less_silica_eV": -1.176, "slab_gap_eV": 3.912, "highest_filled_state_shares": {"O": 0.94, "Si": 0.0, "Hf": 0.06, "Gd": 0.0}, "lowest_empty_state_shares": {"O": 0.17, "Si": 0.0, "Hf": 0.82, "Gd": 0.02}, "threshold_shift_V": -0.423, "largest_force_left_eV_per_angstrom": 0.519, "dopants": {"Gd": {"effective_coordination_number": 5.3, "oxygen_bond_angstrom": 2.314, "share_of_its_oxygens_on_Si": 0.73, "share_of_its_oxygens_on_Hf": 0.68}}, "Si_O_Si_bridges": 38, "oxygens_on_one_Si": 20, "O_O_bonds": 0}, "structure_from_the_learned_potentials": {"cell_angstrom": [10.5, 10.5, 28.0], "elements": "O O Si O O Si O Si Si O O O Si O O O O O O O O O O Si O O O O O Si Si O Si Si O O O O Si O O O O Si Si O Si Si Si O O Si Si O Si O O O Si O O O Si O Si O O Si O O O Si O O Hf O O O Hf O Hf O O O O O O Hf O O Hf O O O O O Hf O Hf O Hf O Hf O Hf Hf O Hf Hf Hf O Hf O O Hf O O Hf O Hf O Hf O O O O O O O O Hf Hf O Hf O O O O Hf O Hf O O O Gd O O Gd O Gd O O Gd O", "tags": "1011100100000111101111000110011001011110001000101000001011010010000110101212212112111221121111211222112222122221212121221122122111121112222112121111111111", "positions_angstrom": [[9.073, 4.165, 16.745], [4.267, 9.809, 8.933], [1.418, 1.043, 11.518], [3.017, 2.06, 18.199], [0.096, 1.055, 10.576], [1.011, 0.326, 6.886], [6.202, 9.382, 7.013], [8.992, 1.234, 10.65], [4.406, 6.244, 7.354], [1.91, 1.123, 5.784], [3.037, 5.492, 7.745], [6.726, 3.792, 5.325], [10.164, 8.204, 6.773], [1.15, 6.567, 10.177], [7.984, 3.206, 14.554], [1.186, 0.31, 12.898], [7.516, 4.897, 12.358], [7.624, 4.59, 7.743], [1.949, 8.958, 10.368], [7.273, 8.124, 11.911], [1.743, 2.643, 11.821], [2.701, 0.78, 10.533], [8.337, 10.475, 8.003], [10.288, 6.881, 9.314], [7.386, 8.302, 9.052], [1.726, 3.857, 9.411], [8.36, 10.203, 10.732], [5.408, 3.419, 7.607], [9.9, 5.67, 8.308], [1.83, 7.624, 11.25], [7.635, 3.806, 16.056], [10.489, 1.35, 7.591], [3.357, 1.663, 6.311], [1.41, 4.011, 10.942], [8.288, 2.269, 6.671], [10.429, 4.399, 11.376], [2.633, 4.83, 11.665], [4.132, 5.389, 13.5], [8.048, 8.544, 10.564], [9.252, 4.658, 5.821], [2.946, 2.609, 7.592], [0.332, 9.541, 6.16], [3.408, 7.282, 11.537], [2.288, 4.052, 7.92], [7.985, 3.82, 6.353], [8.599, 2.178, 9.307], [6.243, 4.222, 11.577], [4.647, 9.438, 7.392], [2.737, 10.061, 9.475], [0.233, 6.815, 6.138], [1.908, 10.267, 8.11], [6.268, 4.406, 8.596], [8.918, 1.454, 7.909], [4.84, 5.424, 5.989], [4.263, 0.475, 14.69], [10.433, 8.205, 8.387], [1.139, 7.575, 12.708], [6.537, 3.78, 10.045], [7.622, 9.087, 7.666], [9.281, 7.442, 10.481], [4.16, 0.255, 6.539], [5.475, 5.844, 8.563], [8.95, 9.224, 15.92], [4.175, 7.852, 7.145], [10.364, 5.351, 6.776], [8.543, 8.26, 6.613], [1.026, 4.237, 6.919], [3.884, 5.836, 11.972], [5.624, 3.035, 12.469], [4.233, 2.712, 5.395], [8.578, 2.095, 11.987], [5.255, 3.833, 6.01], [3.104, 1.577, 14.405], [6.635, 0.751, 22.615], [1.182, 2.498, 18.535], [6.638, 4.25, 22.625], [1.384, 0.749, 22.615], [3.367, 9.689, 15.032], [2.68, 9.491, 22.246], [2.475, 7.396, 15.66], [0.496, 4.208, 15.975], [9.406, 2.498, 20.856], [0.306, 0.759, 19.023], [4.093, 3.893, 15.915], [10.449, 4.192, 19.023], [9.077, 7.75, 22.667], [6.684, 5.997, 20.663], [9.604, 5.924, 18.253], [4.559, 4.41, 18.938], [6.68, 9.5, 20.658], [0.632, 7.083, 14.59], [9.534, 5.894, 13.895], [1.921, 9.924, 17.055], [4.956, 1.025, 16.094], [6.684, 2.507, 20.661], [1.845, 5.224, 14.737], [9.34, 4.066, 13.001], [1.432, 5.995, 20.663], [2.682, 2.494, 22.249], [6.636, 7.752, 22.616], [0.763, 9.33, 18.529], [5.408, 0.256, 13.631], [7.932, 9.497, 22.242], [4.152, 9.493, 20.856], [0.018, 0.748, 21.142], [7.933, 2.496, 22.246], [7.954, 7.949, 15.572], [7.932, 5.997, 22.248], [2.681, 5.992, 22.251], [0.017, 7.747, 21.142], [3.826, 7.744, 22.673], [6.453, 0.399, 17.19], [3.83, 4.243, 22.675], [10.285, 9.001, 14.947], [5.266, 7.745, 21.145], [6.815, 5.202, 15.874], [4.155, 5.995, 20.862], [3.051, 5.879, 18.801], [1.384, 7.744, 22.618], [0.021, 4.248, 21.146], [2.612, 7.902, 18.549], [3.506, 8.649, 16.837], [9.077, 0.745, 22.666], [9.404, 9.499, 20.85], [10.498, 7.528, 19.068], [3.825, 0.739, 22.669], [1.435, 2.504, 20.662], [5.278, 5.51, 11.292], [4.444, 6.598, 17.35], [5.549, 1.124, 18.721], [3.844, 5.84, 15.449], [5.271, 4.247, 21.149], [0.334, 3.294, 14.144], [4.672, 2.886, 17.638], [9.553, 9.32, 17.407], [4.157, 2.497, 20.862], [1.43, 9.496, 20.659], [9.08, 4.246, 22.669], [5.266, 0.745, 21.143], [10.494, 6.275, 16.466], [6.492, 7.067, 16.772], [1.388, 4.247, 22.624], [5.627, 9.019, 17.19], [9.405, 5.998, 20.859], [2.816, 3.505, 13.642], [0.799, 2.303, 16.552], [8.016, 0.068, 15.721], [1.288, 0.423, 15.056], [1.997, 4.774, 17.6], [7.266, 6.834, 13.59], [6.782, 2.683, 16.891], [5.406, 7.116, 14.967], [6.987, 1.6, 13.432], [7.77, 6.521, 18.149]]}, "structure_after_r2SCAN": {"cell_angstrom": [10.5, 10.5, 28.0], "elements": "O O Si O O Si O Si Si O O O Si O O O O O O O O O O Si O O O O O Si Si O Si Si O O O O Si O O O O Si Si O Si Si Si O O Si Si O Si O O O Si O O O Si O Si O O Si O O O Si O O Hf O O O Hf O Hf O O O O O O Hf O O Hf O O O O O Hf O Hf O Hf O Hf O Hf Hf O Hf Hf Hf O Hf O O Hf O O Hf O Hf O Hf O O O O O O O O Hf Hf O Hf O O O O Hf O Hf O O O Gd O O Gd O Gd O O Gd O", "tags": "1011100100000111101111000110011001011110001000101000001011010010000110101212212112111221121111211222112222122221212121221122122111121112222112121111111111", "positions_angstrom": [[9.085, 4.378, 16.589], [4.267, 9.809, 8.933], [1.519, 1.165, 11.485], [3.106, 2.196, 17.903], [0.148, 1.241, 10.618], [1.011, 0.326, 6.886], [6.202, 9.382, 7.013], [9.032, 1.266, 10.657], [4.406, 6.244, 7.354], [1.91, 1.123, 5.784], [3.037, 5.492, 7.745], [6.726, 3.792, 5.325], [10.164, 8.204, 6.773], [1.194, 6.61, 10.111], [7.918, 3.309, 14.455], [1.334, 0.345, 12.819], [7.622, 4.955, 12.269], [7.624, 4.59, 7.743], [1.89, 9.072, 10.351], [7.285, 8.2, 11.898], [1.954, 2.729, 11.86], [2.752, 0.879, 10.452], [8.337, 10.475, 8.003], [10.288, 6.881, 9.314], [7.386, 8.302, 9.052], [1.796, 3.884, 9.435], [8.488, 10.203, 10.714], [5.408, 3.419, 7.607], [9.9, 5.67, 8.308], [1.865, 7.697, 11.155], [7.646, 4.003, 15.919], [10.489, 1.35, 7.591], [3.357, 1.663, 6.311], [1.577, 4.084, 10.981], [8.288, 2.269, 6.671], [10.59, 4.445, 11.413], [2.865, 4.915, 11.582], [4.312, 5.724, 13.424], [8.078, 8.568, 10.552], [9.252, 4.658, 5.821], [2.946, 2.609, 7.592], [0.332, 9.541, 6.16], [3.467, 7.42, 11.344], [2.288, 4.052, 7.92], [7.985, 3.82, 6.353], [8.599, 2.178, 9.307], [6.3, 4.341, 11.551], [4.647, 9.438, 7.392], [2.751, 10.114, 9.462], [0.233, 6.815, 6.138], [1.908, 10.267, 8.11], [6.268, 4.406, 8.596], [8.918, 1.454, 7.909], [4.84, 5.424, 5.989], [4.279, 0.554, 14.434], [10.433, 8.205, 8.387], [1.204, 7.595, 12.608], [6.502, 3.789, 10.051], [7.622, 9.087, 7.666], [9.281, 7.427, 10.48], [4.16, 0.255, 6.539], [5.475, 5.844, 8.563], [8.976, 9.335, 15.655], [4.175, 7.852, 7.145], [10.364, 5.351, 6.776], [8.543, 8.26, 6.613], [1.026, 4.237, 6.919], [4.018, 6.036, 11.869], [5.572, 3.29, 12.531], [4.233, 2.712, 5.395], [8.544, 2.108, 11.977], [5.255, 3.833, 6.01], [3.09, 1.672, 14.566], [6.668, 0.947, 22.366], [1.316, 2.744, 18.324], [6.672, 4.446, 22.376], [1.417, 0.945, 22.367], [3.591, 9.704, 14.858], [2.713, 9.687, 21.998], [2.492, 7.479, 15.509], [0.458, 4.318, 15.65], [9.438, 2.695, 20.607], [0.401, 0.972, 18.793], [4.301, 3.998, 15.719], [10.536, 4.394, 18.82], [9.11, 7.947, 22.419], [6.716, 6.193, 20.415], [9.666, 6.078, 18.049], [4.609, 4.586, 18.772], [6.713, 9.696, 20.409], [0.716, 7.148, 14.473], [9.776, 5.708, 13.951], [1.934, 10.027, 16.781], [5.418, 1.064, 15.555], [6.718, 2.703, 20.413], [1.994, 5.174, 14.561], [9.37, 4.028, 12.915], [1.465, 6.191, 20.415], [2.715, 2.69, 22.0], [6.669, 7.948, 22.368], [0.778, 9.541, 18.286], [5.104, 0.627, 13.065], [7.965, 9.693, 21.993], [4.185, 9.689, 20.607], [0.051, 0.944, 20.893], [7.966, 2.693, 21.997], [7.946, 8.073, 15.414], [7.966, 6.194, 22.0], [2.714, 6.188, 22.002], [0.05, 7.944, 20.894], [3.858, 7.941, 22.425], [6.586, 0.528, 17.002], [3.863, 4.439, 22.427], [10.316, 9.019, 14.751], [5.299, 7.941, 20.897], [6.845, 5.419, 15.69], [4.188, 6.191, 20.614], [3.055, 6.084, 18.653], [1.417, 7.94, 22.37], [0.054, 4.444, 20.897], [2.617, 8.068, 18.355], [3.544, 8.776, 16.626], [9.11, 0.941, 22.418], [9.437, 9.695, 20.601], [10.483, 7.764, 18.823], [3.858, 0.936, 22.42], [1.468, 2.7, 20.414], [5.453, 5.723, 11.253], [4.47, 6.759, 17.246], [5.56, 1.271, 18.421], [3.834, 5.947, 15.376], [5.304, 4.443, 20.901], [0.159, 3.077, 14.08], [4.774, 3.086, 17.519], [9.514, 9.638, 17.151], [4.19, 2.693, 20.613], [1.464, 9.692, 20.411], [9.113, 4.442, 22.421], [5.299, 0.941, 20.895], [10.62, 6.408, 16.327], [6.5, 7.252, 16.691], [1.421, 4.443, 22.375], [5.705, 9.209, 17.088], [9.438, 6.194, 20.611], [3.518, 3.488, 13.466], [0.767, 2.517, 16.449], [8.082, 0.189, 15.288], [1.102, 0.769, 14.939], [2.127, 4.896, 17.44], [7.048, 6.843, 13.551], [6.822, 2.898, 16.813], [5.344, 7.354, 14.974], [7.06, 1.442, 13.552], [7.842, 6.7, 17.968]]}, "run_times": ["melt and quench of 2 cells with the learned potential PET-MAD, 64 runs (154 atoms): 1,945 to 4,539 s each on 4 vCPUs (AMD EPYC, Intel Xeon).", "r²SCAN relaxation in VASP, 128 runs (154 atoms): 628 to 22,147 s each on 16 vCPUs (AMD EPYC, Intel Xeon).", "HSE06 single point in VASP, 4 runs (154 atoms): 990 to 1,889 s each on 16 vCPUs (AMD EPYC)."]}